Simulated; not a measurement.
{"formula": "Ga", "space_group": "Cmce", "property": "Seebeck coefficient against doping and temperature", "of": {"carriers": "holes"}, "method": {"name": "Boltzmann equation at a constant relaxation time, on HSE06's bands with spin–orbit coupling, as our own script fitted them to its levels and r²SCAN's", "program": "The DFT code and BoltzTraP2 26.3.1", "known_error": "In our tests on five undoped semimetals at 300 K, it had the wrong sign in two, and missed the measured coefficients by 8 to 79 μV/K, while it gave another, Fe₂VAl, a false gap of about 1 eV. In later tests with the DFT code on ScAs and WSi₂, whose bands overlap by over 1 eV, it had the right signs, and missed their small coefficients by up to 7 μV/K. Our only test on a doped crystal whose bands overlap by over 0.1 eV in r²SCAN was Cu₃SbSe₄, which is really a semiconductor, and there it missed measured coefficients by up to 370 μV/K."}, "notes": ["Each mass is that of one parabolic band with as many holes and the same conductivity or Seebeck coefficient. Those are of the holes alone, and count the undoped crystal's own among them.", "The values without an axis are for grains of all orientations side by side.", "While one sign of carrier conducts, the coefficient depends on how the relaxation time changes with energy, and not on its length. The second set of values has scattering in proportion to the density of states, which in doped crystals missed measurements by more, nearly always falling short, and sometimes had the wrong sign. Among undoped semimetals it had the measured sign in CoSi, NbP, NbAs, TaAs and ScAs, but on r²SCAN's bands not in Fe₂VAl.", "Doping only moves the Fermi level in the static crystal's bands, which is crude at 10²¹ per cm³. Phonon drag and polarons are left out, and whether the crystal can be so doped or so heated isn't calculated."], "caution": "Some of these results are doubtful; see the notes after them.", "structure": {"cell": {"a": 4.463, "b": 7.597, "c": 4.529}, "sites": [["Ga", "8f", 0, 0.1558, 0.0848]], "relaxed_in": "r²SCAN", "starting_structure": "a measured one from the Crystallography Open Database"}, "values": {"seebeck_coefficient_microvolt_per_K": null}, "ground_state": {"method": "r²SCAN", "program": "dft", "energy_above_hull_meV_per_atom": 0, "magnetic_order": "none"}, "notes_on_the_results": {"notes": ["The interpolation misses further points by about 45 meV, which is more than our check allows. So the figures are only a guide, and aren't counted as this crystal's values.", "The bands are r²SCAN's, corrected by a fit to HSE06's own levels at 92 k-points. Near the edges the fit misses a point that is left out of it by about 11 meV, on average.", "The bands have an overlap of 1.59 eV, against an overlap of 1.43 eV in r²SCAN with spin–orbit coupling. A narrow gap or an overlap can change much with the method, and these results with it.", "Within 0.3 eV of their top, the valence bands have maxima at a point near k = (0.03, 0.41, 0.26) (4 valleys), at a point near k = (0, 0.29, 0.32) (4 valleys, 0.05 eV lower) and at a point near k = (0.1, 0, 0.25) (4 valleys, 0.17 eV lower). Here k is in the reciprocal axes of the conventional cell. Valleys with a barrier of under 15 meV between them count as one.", "BoltzTraP2 interpolated the bands from 621 k-points that symmetry leaves distinct, and misses further points in and around the overlap by about 45 meV.", "If the real crystal has a gap, even HSE06 may leave it too narrow or closed, since the structure was relaxed without one, which can move the bonds that set it.", "The undoped crystal's own electrons and holes change the coefficient by 10 μV/K or more up to 10²¹ per cm³ at 300 K, up to 10²¹ at 600 K and up to 10²¹ at 900 K, and the second set's often at heavier doping and lower temperature too. Those values hang on the overlap, and on giving electrons and holes the same relaxation time.", "The undoped values hang on the overlap, and the coefficient above all on the assumption that electrons and holes have the same relaxation time. At 300, 600 and 900 K the two sets disagree even in its sign, so the bands alone don't settle it.", "The highest power factor is sought among the dopings of 10¹⁷ to 10²¹ per cm³ that give the coefficient the carriers' own sign, and leave the Fermi level within 0.5 eV of the overlap. At 300, 600 and 900 K it is still rising at one of those limits. At 300, 600 and 900 K its coefficient is under 100 μV/K in size, so the carriers' own conduction of heat would leave a poor thermoelectric."]}, "run_times": {"this_property": ["r²SCAN+SOC single point with band energies, 8 runs (4 atoms, 672 k-points): from 6 s (bands at 13 k-points) to 13 s (bands at 142 k-points) on 16 vCPUs (AMD EPYC), summing to 78 s.", "Gaussian-process model of a hybrid's correction to the bands, 4 runs: 1 to 2 s each on 4 vCPUs (AMD EPYC), summing to 6 s.", "HSE06+SOC single point with band energies, 3 runs (4 atoms, 90 k-points, light settings): from 4.1 min (bands at 20 k-points) to 6.1 min (bands at 28 k-points) on 16 vCPUs (AMD EPYC), summing to 15 min.", "BoltzTraP2, band interpolation and Boltzmann transport (4 atoms, 7 bands, 621 irreducible k-points): 12 s on 4 vCPUs (AMD EPYC).", "BoltzTraP2, band interpolation and search for valleys (4 atoms, 7 bands, 621 irreducible k-points): 9 s on 4 vCPUs (AMD EPYC).", "Together these used 4.5 vCPU-hours."]}}